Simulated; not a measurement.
{"formula": "Ti5In2Al", "space_group": "I4/mmm", "property": "Bader charges", "method": {"name": "r²SCAN, with Bader's analysis of the density", "program": "our DFT code", "known_error": "In our tests on over 100 crystals, our DFT code's and VASP's mean charges of an element differed by 0.01 e in the median, and by about 0.3 e at most, in perchlorates, where our DFT code's match a calculation with all the electrons."}, "notes": ["Sites are numbered by element in the order of the structure's list, and are given only where an element's atoms differ by 0.05 e or more.", "A Bader charge is not an oxidation state: in a salt it's usually smaller, and in an alloy it also counts how the atoms share the space.", "Our own script averages the atoms' charges, and gives any maximum of the density on a bond between two like atoms of a non-metal or metalloid to those atoms.", "Electrons between the atoms, as in an electride, count as an atom's unless the density has a maximum there.", "The remaining notes are on the crystal's structure and ground state.", "r²SCAN can give a metal moments that are too large, or that the real one lacks, and can choose the wrong order."], "caution": "The crystal's structure or ground state is in some doubt; see the notes after the results.", "values": {"mean_charges_e": {"Ti": 0.57, "In": -0.84, "Al": -1.19}, "charges_of_unlike_sites_e": {"Ti1": 0.45, "Ti2": 0.61}, "mean_basin_volumes_Å3": {"Ti": 14.8, "In": 24.1, "Al": 22.0}}, "structure": {"cell": {"a": 4.103, "c": 17.107}, "sites": [["Ti", "2a", 0, 0, 0], ["Ti", "8g", 0, 0.5, 0.1174], ["In", "4e", 0, 0, 0.2493], ["Al", "2b", 0, 0, 0.5]], "relaxed_in": "r²SCAN", "starting_structure": "a calculated one from the Alexandria database"}, "ground_state": {"method": "r²SCAN", "program": "our DFT code", "energy_above_hull_meV_per_atom": 11, "magnetic_order": "antiferromagnetic", "kind_of_order_is_decided_in_this_method": false}, "notes_on_the_results": {"notes": ["The remaining notes are on the crystal's structure and ground state.", "The magnetic order is undecided, since the lowest states are too close to rank with confidence."]}, "run_times": {"this_property": ["Our DFT code, r²SCAN single point with Bader charges, 2 runs (16 atoms, 288 k-points, spin-polarised): 47 to 83 s each on 16 vCPUs (AMD EPYC)."]}}